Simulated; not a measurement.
{"formula": "Ca4YIn5", "space_group": "P4/mmm", "property": "orbital make-up of the electronic states", "method": {"name": "r²SCAN, with Löwdin's projections of the states", "program": "our DFT code", "known_error": "In our tests on 61 crystals, our DFT code and VASP agreed within 0.05 eV on a centre and 1 point on a share nine times in ten, but another choice of orbitals often changes a share by 10 to 60% of itself, and typically moves a centre by 0.1 eV, or by 0.3 for an early metal's d and 0.7 for a metal's p."}, "notes": ["Our DFT code projects the states on free atoms' orbitals, made orthogonal by Löwdin's method, and our own script averages over energy, so counts and shares are approximate.", "A shell's centre is the mean energy of the middle 80% of its filled states, over all its element's atoms, and its marks are the means around their 10% and 90% points. Its count includes its share of the bonds, so a formally empty shell has one too.", "Energies are from the Fermi level, and states are counted down to −17 eV. A shell may have gaps between its marks, so its centre is a mean and needn't be a level. Weight in a distant band can pull a mark far out, and the centre too.", "Densities of states are of both spins, and are converged to about 5%, except beside narrow peaks and in dips. Those at the Fermi level are averaged over about 0.1 eV, so beside a steep edge they take in its tail.", "The rest of the states lies in shells that aren't named, such as most elements' outer s, or in no orbital, as between the atoms. Most metals' empty p shells aren't projected on, so their neighbours' counts and shares take in part of that weight.", "The empty d shell of Ca is projected on for the shares, and not for the counts.", "The d shells of Ca and Y are wide enough to take in part of the neighbours' states, so their weight in the filled states and at the Fermi level can be too high.", "These states are calculated without spin–orbit coupling, which would split In 5p."], "values": {"filled_shells": {"Y 4d": {"electrons_per_atom": 2.1, "centre_eV": -2.0, "lower_mark_eV": -5.5, "upper_mark_eV": -0.2}, "In 5s": {"electrons_per_atom": 1.5, "centre_eV": -5.41, "lower_mark_eV": -6.8, "upper_mark_eV": -2.5}, "In 5p": {"electrons_per_atom": 2.6, "centre_eV": -1.71, "lower_mark_eV": -4.6, "upper_mark_eV": -0.4}}, "states_at_the_fermi_level_per_eV_per_atom": 0.43, "mean_states_per_eV_per_atom_in_ranges_from_the_fermi_level": {"−1.5 to 0 eV": 0.55, "−0.3 to 0 eV": 0.46, "0 to 0.3 eV": 0.42, "0 to 1.5 eV": 0.57}, "shares_at_the_fermi_level_percent": {"In 5p": 46, "Ca 3d": 27, "Y 4d": 18, "In 5s": 5, "the rest": 4}, "states_at_the_fermi_level_per_eV_per_atom_of_its_element": {"Ca 3d": 0.29, "Y 4d": 0.79, "In 5s": 0.042, "In 5p": 0.39}}, "structure": {"cell": {"a": 3.817, "c": 19.151}, "sites": [["Ca", "2g", 0, 0, 0.1976], ["Ca", "2g", 0, 0, 0.3988], ["Y", "1a", 0, 0, 0], ["In", "1d", 0.5, 0.5, 0.5], ["In", "2h", 0.5, 0.5, 0.0952], ["In", "2h", 0.5, 0.5, 0.2976]], "relaxed_in": "r²SCAN", "starting_structure": "a calculated one from the Alexandria database"}, "ground_state": {"method": "r²SCAN", "program": "our DFT code", "energy_above_hull_meV_per_atom": 7, "magnetic_order": "none"}, "notes_on_the_results": {"notes": ["Within 1.5 eV of the Fermi level the density of states, per eV and atom and averaged over about 0.1 eV, is highest (0.87) at the upper end of that range. Within 1.5 eV of the Fermi level it is lowest (0.42) at +0.15 eV."]}, "run_times": {"this_property": ["Our DFT code, r²SCAN single point with density of states, 2 runs (10 atoms, 243 k-points, 1,156-point k-mesh for the density of states): 18 to 21 s each on 16 vCPUs (AMD EPYC).", "Of these, the runs added for the analysis of the shells (methods run: r²SCAN) used 4.8 vCPU-minutes.", "Of these, the runs added for the analysis of the Fermi level (methods run: r²SCAN) used 5.6 vCPU-minutes.", "A calculation may also rest on runs that weren't added for it."]}}